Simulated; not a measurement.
{"formula": "SrMgAg2Au4", "space_group": "R-3m", "property": "Mössbauer parameters", "of": {"nucleus": "197Au"}, "method": {"name": "r²SCAN", "program": "dft", "known_error": "Those of linear gold(I) were 11 to 38% too small, and those of square-planar gold(III) up to 1.9 mm/s off, most of all where the measured one is near zero."}, "notes": ["Spin–orbit coupling is left out, which can move the gradients at and beside Au. In our tests it moved some heavy elements' by next to nothing, and Bi's in Bi₂Se₃ by over half.", "The line was fitted to shifts from −1.47 to +2.45 mm/s, so one outside that range may be further off."], "structure": {"cell": {"a": 4.668, "c": 26.431}, "sites": [["Sr", "3a", 0, 0, 0], ["Mg", "3b", 0, 0, 0.5], ["Ag", "6c", 0, 0, 0.2399], ["Au", "6c", 0, 0, 0.1283], ["Au", "6c", 0, 0, 0.3994]], "relaxed_in": "r²SCAN", "starting_structure": "a calculated one from the Alexandria database"}, "values": {"sites": {"Au1": {"isomer_shift_mm_per_s": null, "quadrupole_splitting_mm_per_s": 0.39, "Vzz_1e21_V_per_m2": 3.69, "asymmetry": 0, "Vzz_axis": "along c (towards a neighbouring Ag)"}, "Au2": {"isomer_shift_mm_per_s": null, "quadrupole_splitting_mm_per_s": 1.77, "Vzz_1e21_V_per_m2": 16.6, "asymmetry": 0, "Vzz_axis": "along c (towards a neighbouring Mg)"}}}, "ground_state": {"method": "r²SCAN", "program": "dft", "energy_above_hull_meV_per_atom": 97, "magnetic_order": "none"}, "notes_on_the_results": {"notes": ["The parameters are for atoms at rest. Velocities are for the γ ray of 77.3 keV. The splitting has the sign of eQVzz, for the ground level's tabulated quadrupole moment Q of +547 mb (Stone, IAEA, INDC(NDS)-0833, 2021). A site's number counts its element's sites in the structure's order.", "At Au1 the isomer shift comes out as +2.94 mm/s.", "At Au2 the isomer shift comes out as +5.13 mm/s.", "By Löwdin's projections in the DFT code, Au1's d orbitals hold 9.82 electrons, and dxy + dx²−y² − (dxz + dyz)/2 − dz² is 0.00, with z along the axis of Vzz; Au2's d orbitals hold 9.78 electrons, and dxy + dx²−y² − (dxz + dyz)/2 − dz² is −0.01, with z along the axis of Vzz. These counts move charge from anions to cations, so they compare only between sites with like neighbours, and to about 0.03 electron. A positive imbalance makes Vzz more positive, but uneven p orbitals, which aren't counted, often outweigh it.", "The isomer shift is against a source in Pt, from the density at the nucleus by a straight line that is fitted to the measured shifts of 12 sites. It misses those by nearly a fifth of their range, so the shift isn't given as a value."]}, "run_times": {"this_property": ["r²SCAN single point with electric field gradients (8 atoms, 2,916 k-points): 3.0 min on 4 vCPUs (Intel Xeon).", "r²SCAN single point with electric field gradients on a coarser k-mesh as a check (8 atoms, 1,323 k-points): 1.8 min on 4 vCPUs (Intel Xeon).", "r²SCAN single point (8 atoms, 578 k-points): 34 s on 4 vCPUs (Intel Xeon).", "Together these used 22 vCPU-minutes."]}}